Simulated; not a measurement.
{"film": "amorphous In–Ga–Zn oxide (In:Ga:Zn = 1:1:4)", "defect": "an oxygen vacancy", "method": "Plane-wave PAW DFT in VASP 6.6.1, with the potentials In_d, Ga_d_GW, Zn, O and H, at 450 eV, in a periodic amorphous cell of about 72 metal atoms, made self-consistent at the one k-point (¼, ¼, ¼). Each run begins with a rough one in PBEsol, which in a charged cell gives a BRMIX warning, as it starts from neutral atoms. Every run is a single point at a structure that r²SCAN relaxed in our DFT code, in a cell that a learned potential had quenched. A defect's structure is a minimum from a search about one site. It needn't be the lowest there, nor its charge the stable one. The cell has one defect for about 100 O, and a uniform background cancels any charge. Its O are matched to the perfect film's by the least movement, which also names any vacant site, and a distance from the defect is from the nearest of that site and its H. r²SCAN and LAK are meta-GGAs, and HSE06 is a screened hybrid. A shift is a core electron's binding energy, as XPS sees it, less its element's mean in the perfect cell. An initial-state shift has no hole, and is that of the depth of r²SCAN's 1s level, for the metals too. A shift with the hole comes from the cost in total energy of taking an electron from one atom's O 1s, In 3d, Ga 2p or Zn 2p shell and out of the cell, while the valence electrons relax, without spin, and the atoms and the other core electrons are held. That cost less the 1s level's depth is set against its mean over eight O, or two atoms of that metal, drawn at random from the perfect cell, and the difference is added to the initial-state shift. A defect's cell is aligned with the perfect one on the levels of the half of the atoms that lie furthest from the defect. The atoms described are any hydroxyl's O, the nearest metal to any H on metal and, where electrons are trapped, the nearby metal or pair of metals whose spheres gain most s electrons in r²SCAN. Beside an H, those must also match the metals that hold the electrons in our DFT code. If that leaves no O or no metal, the most changed one is added, which is that within 4 Å whose 1s level the defect moves most, up or down. In, Ga and Zn count as bonded to O within 2.65, 2.35 and 2.5 Å, and to H within 2.45, 2.2 and 2.25, and H to O within 1.3.", "film's_making": "The film is modelled by 6 cubic, periodic and stoichiometric cells of 156 atoms, with no surface and no hydrogen of their own. A learned potential cooled each from a melt, at 10 K/ps from 1,900 to 700 K, at no pressure. 2 more of this film's cells were dropped for beginning to crystallise. r²SCAN relaxed the cells to zero pressure, though a cube keeps a shear stress of about 1 GPa, and aged them: it put a vacancy (neutral, and +2) or a proton at each O, or a hydride beside each metal atom, relaxed, undid that and relaxed again, and kept any form that was over 0.04 eV lower with no O–O or metal–metal bond. A wider search can still find lower ones. A sputtered or ALD film isn't made so, and its structure may differ.", "known_errors": "An initial-state shift can have the wrong sign beside a defect: in our first 450 or so defects, r²SCAN's hole added 0.4 to 1.0 eV at a hydroxyl, and took 0.3 to 1.0 eV from a metal with trapped electrons, 0.2 ± 0.1 from a hydride's metal and 0.1 ± 0.2 from an O beside a vacancy. Beside a charged defect that was alone, with no free carriers, the shifts would be roughly 0.2 eV higher for each positive charge and lower for each negative one, which can be 100% of them, and that isn't added. The few drawn atoms leave the zero of the shifts with a hole unsure by about 0.04 eV, or 8% of a shift of 0.5 eV. In five defects' cells, a cutoff of 600 eV or four k-points moved r²SCAN's shifts by at most 0.01 eV, or 2% of their mean size. Between gases, such shifts were within about 5% of those of PySCF with all electrons, though each metal had only two or three gases. No larger cell was tried, and no second code has repeated a film.", "lab_check": "Against hydroxyls' measured O 1s shifts in eight crystalline hydroxides and oxyhydroxides, r²SCAN's were 14% (0.16 eV) off on average, mostly too small, which passes our bar of 25%. LAK's and HSE06's were 12% off. In amorphous InGaZnO₄, ZnGa₂O₄ and ZnAl₂O₄, seven separations of O 1s from a metal's line, less the same in that metal's own oxide, were 92% (0.23 eV) off in r²SCAN, which misses that bar, though the sources themselves scatter by 0.1 to 0.3 eV. The shifts of metal–metal bonds in GaSe and InSe had the right sign and were 33% too small, but are too few for a test. No shift at a vacancy or a hydride was checked.", "series": "XPS shifts: oxygen vacancies in amorphous In–Ga–Zn oxide (In:Ga:Zn = 1:1:4)", "cell": {"name": "cell 5, site 107", "atoms_with_no_defect": "In12 Ga12 Zn48 O84", "side_Å": 12.55, "film's_density_g/cm³": 5.7}, "charge": "0", "metals_about_the_vacant_site_in_the_perfect_film": "InGaZn2", "atoms_within_4_Å_of_the_defect_or_described_below,_by_their_numbers_in_this_cell,_xyz_in_Å": "the vacant site: 0.00 0.00 0.00; Ga 15: -0.32 1.54 -0.04; Zn 28: 0.14 -0.30 1.71; In 3: -0.93 -1.26 -1.45; O 116: 0.98 -2.14 -1.01; Zn 68: 2.47 -0.66 -0.17; O 140: 2.09 -0.78 1.73; O 85: 0.00 2.27 -1.78; O 103: -2.14 2.03 -0.07; O 146: 2.64 1.14 -0.87; O 122: -0.59 -2.22 1.94; O 107: 0.43 2.84 1.17; O 95: -2.84 -0.47 -1.22; Ga 13: -3.26 0.61 0.17; O 87: -2.84 -0.15 1.76; O 111: -0.57 0.73 3.22; O 99: -0.59 -0.44 -3.30; In 9: 0.43 -3.43 0.58; Zn 62: -2.61 -2.00 1.98; In 1: 1.98 3.03 -1.64", "atoms": [{"line": "O 1s of atom 116", "is": "the most changed O within 4 Å", "neighbours_(and_how_many_O_each_metal_has)": "Zn at 1.95 Å (4 O), In at 2.12 Å (4 O), In at 2.15 Å (4 O), Zn at 2.26 Å (4 O)", "from_the_defect_Å": 2.56, "in_the_perfect_film": "Zn at 1.92 Å (4 O), In at 2.10 Å (4 O), In at 2.14 Å (5 O), Zn at 2.27 Å (5 O)", "moved_from_there_Å": 0.16, "initial-state_shift_in_r²SCAN_eV": 1.08, "of_which_the_change_from_the_perfect_film_eV": 0.29, "shift_with_the_hole_eV": {"r²SCAN": 0.65, "LAK": 0.65, "HSE06": 0.73}}, {"line": "Ga 2p of atom 15", "is": "a metal with a share of the trapped electrons", "neighbours": "O at 1.89, 1.92 and 1.92 Å; nearest metal Zn at 2.57 Å", "from_the_defect_Å": 1.57, "in_the_perfect_film": "O at 1.84, 1.84, 1.86 and 1.87 Å; nearest metal Zn at 2.97 Å", "moved_from_there_Å": 0.26, "s_electrons_gained_in_r²SCAN": 0.09, "initial-state_shift_in_r²SCAN_eV": 0.32, "of_which_the_change_from_the_perfect_film_eV": 0.22, "shift_with_the_hole_eV": {"r²SCAN": -0.37, "LAK": -0.37, "HSE06": -0.39}}], "other_atoms_within_4_Å": {"columns": "the atom (and its neighbours), its distance from the defect in Å, its initial-state shift in r²SCAN, and the change in that from the perfect film, in eV", "rows": ["Zn 28 (3 O, was 4 O) 1.74 0.69 0.65", "In 3 (4 O, was 5 O) 2.14 0.70 0.41", "Zn 68 (4 O, was 5 O) 2.56 0.40 0.24", "O 140 (Zn4) 2.82 0.05 0.10", "O 85 (InGaZn2) 2.89 0.23 -0.07", "O 103 (Ga2Zn) 2.95 -0.26 -0.08", "O 146 (InZn2) 3.01 -0.06 0.07", "O 122 (In2Zn2) 3.01 0.55 0.03", "O 107 (GaZn2) 3.10 -0.10 -0.16", "O 95 (InGaZn) 3.13 -0.02 0.11", "Ga 13 (4 O) 3.32 -0.32 0.01", "O 87 (InGaZn) 3.35 -0.27 -0.01", "O 111 (In2Zn2) 3.35 -0.10 -0.09", "O 99 (In2Zn2) 3.38 0.07 0.05", "In 9 (4 O) 3.51 0.59 0.06", "Zn 62 (4 O) 3.84 0.03 0.01", "In 1 (5 O) 3.97 0.01 -0.03"]}, "initial-state_shifts_in_r²SCAN_of_the_cell's_83_O": {"mean_change_from_the_perfect_film_of_the_11_within_4_Å_eV": 0.02, "greatest_eV": {"here": 1.08, "at_the_same_sites_in_the_perfect_film": 0.85}, "number_over_+0.8_eV": {"here": 2, "at_the_same_sites_in_the_perfect_film": 1}}, "mean_seconds_for_one_hole_on_16_vCPUs,_with_the_last_two_starting_from_r²SCAN's_orbitals": {"the start in PBEsol": 226, "r²SCAN": 344, "LAK": 436, "HSE06": 2408}, "run_times": ["r²SCAN ground state, with core levels and field gradients, in VASP, 2 runs (155 to 156 atoms): 570 to 602 s each on 16 vCPUs (AMD EPYC).", "single points with a core hole in r²SCAN, then LAK, then HSE06, in VASP, 2 runs (155 atoms): 3,313 to 3,519 s each on 16 vCPUs (AMD EPYC, Intel Xeon).", "LAK ground state, with core levels and field gradients, in VASP (155 atoms): 898 s on 16 vCPUs (AMD EPYC).", "HSE06 ground state, with core levels and field gradients, in VASP (155 atoms): 3,132 s on 16 vCPUs (AMD EPYC)."]}